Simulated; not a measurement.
{"formula": "CdCl2", "space_group": "R-3m", "property": "relaxed structure and ground state", "method": {"name": "BLYP", "program": "dft", "in_general": "The crystal is relaxed with density functional theory in a plane-wave PAW code, using BLYP, a GGA functional, with spin. DFT starts from a learned potential's guess (PET-MAD or PET-OMat) where that lies near the starting structure, and from the starting structure too where the guess goes far. A few collinear magnetic orders are tried wherever a moment survives, and the relaxation keeps the starting symmetry unless such an order lowers it. All this is at 0 K, for perfectly ordered crystals, without zero-point energy, spin–orbit coupling, a Hubbard U or long-range dispersion forces."}, "caution": "Some of these results are doubtful; see the notes after them.", "values": {"volume_Å3_per_atom": 48.98, "density_g_per_cm3": 2.07, "formation_energy_eV_per_atom": -1.141, "band_gap_eV": 3.6, "least_direct_gap_eV": 3.6, "magnetic_order": "none"}, "structure": {"cell": {"a": 3.994, "c": 31.909}, "sites": [["Cd", "3a", 0, 0, 0], ["Cl", "6c", 0, 0, 0.2882]], "relaxed_in": "BLYP", "starting_structure": "a measured one from the Crystallography Open Database", "before_relaxation": {"space_group": "R-3m", "cell": {"a": 3.853, "c": 17.458}, "sites": [["Cd", "3a", 0, 0, 0], ["Cl", "6c", 0, 0, 0.25]]}}, "measured": ["The calculation began from the structure of COD 1011332 (Zeitschrift für Kristallographie 74, 546, 1930)."], "notes_on_the_results": {"notes": ["Relaxed CdCl₂: space group R-3m, 3 atoms in the primitive cell, 48.98 Å³ per atom, 2.07 g/cm³", "Neighbours: Cd has 6 Cl at 2.72 Å [CdCl₆ octahedron, angles 85 to 95°]. Cl has 3 Cd at 2.72 Å. The shortest Cd–Cd distance is 3.99 Å.", "The strongest bonds, judged by their lengths, form layers.", "DFT ends in this structure from a learned potential's guess, which lay near the starting structure.", "Formation energy: −1.141 eV per atom, from hcp Cd (space group P6_3/mmc) and Cl₂ molecules.", "Magnetism: no moments survive from a start with parallel spins.", "Band gap (BLYP): 3.60 eV, direct, at Γ. The valence bands are as high at the zone-boundary point k = (0, 0, 1.5), to within 0.01 eV. Here k is in the reciprocal axes of the conventional cell."], "on_the_method": {"caveats": ["Its layers, chains or molecules are all but unbound in this functional, so its volume probably depends on where the relaxation stopped."]}}, "run_times": {"this_calculation": ["BLYP single point (3 atoms, 108 k-points, spin-polarised): 4 s on 4 vCPUs (AMD EPYC).", "BLYP relaxation, unconverged (3 atoms, 108 k-points, 30 steps): 30 s on 4 vCPUs (AMD EPYC).", "BLYP relaxation, 2 runs (3 atoms): 3 s (100 k-points, 2 steps) and 8 s (338 k-points, 4 steps) on 4 vCPUs (AMD EPYC).", "BLYP single point with band energies, 2 runs (3 atoms, 100 k-points): 1 s (bands at 14 k-points) and 2 s (bands at 60 k-points) on 4 vCPUs (AMD EPYC).", "Together these used 3.2 vCPU-minutes."]}}